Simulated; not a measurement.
{"formula": "La2AuZn3Al4", "space_group": "P-4m2", "property": "electric field gradients and quadrupole couplings", "method": {"name": "r²SCAN", "program": "dft", "known_error": "These runs use's own PAW data, which differ from the ground state's."}, "notes": ["The gradients are for atoms at rest. Vzz is the tensor's principal value of largest size. A coupling is the size of eQVzz/h, for the isotope's tabulated quadrupole moment Q (Stone, IAEA, INDC(NDS)-0833, 2021). A site's number counts its element's sites in the structure's order.", "Spin–orbit coupling is left out, which can move the gradients at and beside Au. In our tests it moved some heavy elements' by next to nothing, and Bi's in Bi₂Se₃ by over half."], "structure": {"cell": {"a": 4.331, "c": 10.725}, "sites": [["La", "2g", 0, 0.5, 0.2503], ["Au", "1a", 0, 0, 0], ["Zn", "1b", 0.5, 0.5, 0], ["Zn", "2g", 0, 0.5, 0.6352], ["Al", "1c", 0.5, 0.5, 0.5], ["Al", "1d", 0, 0, 0.5], ["Al", "2g", 0, 0.5, 0.8708]], "relaxed_in": "r²SCAN", "starting_structure": "a calculated one from the Alexandria database"}, "values": {"sites": {"La": {"Vzz_1e21_V_per_m2": 4.64, "asymmetry": 0.24, "isotope": "139La", "quadrupole_coupling_size_MHz": 23.1, "highest_NQR_line_MHz": 4.92}, "Au": {"Vzz_1e21_V_per_m2": -16.0, "asymmetry": 0.0, "Vzz_axis": "along c", "isotope": "197Au", "quadrupole_coupling_size_MHz": 212, "highest_NQR_line_MHz": 106}, "Zn1": {"Vzz_1e21_V_per_m2": -4.11, "asymmetry": 0.0, "isotope": "67Zn", "quadrupole_coupling_size_MHz": 12.1, "highest_NQR_line_MHz": 3.63}, "Zn2": {"Vzz_1e21_V_per_m2": 0.43, "asymmetry": 0.05, "isotope": "67Zn", "quadrupole_coupling_size_MHz": 1.28, "highest_NQR_line_MHz": 0.383}, "Al1": {"Vzz_1e21_V_per_m2": -2.03, "asymmetry": 0.0, "isotope": "27Al", "quadrupole_coupling_size_MHz": 7.19, "highest_NQR_line_MHz": 2.16}, "Al2": {"Vzz_1e21_V_per_m2": -1.93, "asymmetry": 0.0, "isotope": "27Al", "quadrupole_coupling_size_MHz": 6.83, "highest_NQR_line_MHz": 2.05}, "Al3": {"Vzz_1e21_V_per_m2": -0.52, "asymmetry": 0.44, "isotope": "27Al", "quadrupole_coupling_size_MHz": 1.83, "highest_NQR_line_MHz": 0.529}}}, "ground_state": {"method": "r²SCAN", "program": "dft", "energy_above_hull_meV_per_atom": 32, "magnetic_order": "none"}, "notes_on_the_results": {"notes": ["By Löwdin's projections in the DFT code, Au's d orbitals hold 9.58 electrons, and dxy + dx²−y² − (dxz + dyz)/2 − dz² is +0.02, with z along the axis of Vzz. These counts move charge from anions to cations, so they compare only between sites with like neighbours, and to about 0.03 electron. A positive imbalance makes Vzz more positive, but uneven p orbitals, which aren't counted, often outweigh it.", "The gradient at Au is less sure than the known error says. Those of linear gold(I) were 11 to 38% too small, and those of square-planar gold(III) up to 1.9 mm/s off, most of all where the measured one is near zero.", "At La, Zn1, Zn2, Al1, Al2 and Al3, a coarser mesh of k-points may change the gradient by up to a quarter, or by 0.04 × 10²¹ V/m² where it is small."]}, "run_times": {"this_property": ["r²SCAN single point with electric field gradients (10 atoms, 1,960 k-points): 58 s on 4 vCPUs (Intel Xeon).", "r²SCAN single point with electric field gradients on a coarser k-mesh as a check (10 atoms, 968 k-points): 42 s on 4 vCPUs (Intel Xeon).", "r²SCAN single point (10 atoms, 432 k-points): 31 s on 4 vCPUs (AMD EPYC).", "Together these used 8.7 vCPU-minutes."]}}